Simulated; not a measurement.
{"formula": "NbPtGe", "space_group": "Pnma", "property": "optical response and colour of a metal", "method": {"name": "r²SCAN", "program": "dft", "known_error": "In our tests on 21 metals, its reflectance near 633 nm missed the measured one by 4 percentage points in the median, but by 19 to 28 in copper, TiN and AuAl₂, and in an earlier test by 38 in VN."}, "notes": ["The spectrum is that of independent particles, without local fields or spin–orbit coupling. The free electrons' damping isn't calculated, but taken as 0.1 eV. The transitions between bands are smeared by 0.1 eV, and their lifetimes, which would smooth peaks and dips, are left out.", "A reflectance is a flat surface's at normal incidence, and the colour is that of its mirror reflection in daylight. They and ε are means over polarisations. The film is free-standing and has that mean ε, and the sunlight is AM1.5G. The sphere is far smaller than the wavelength, and a value for a range is a mean over photon energy.", "The lowest plasmon is taken as the first energy at which ε₁ rises through zero with an ε₂ under 2, or under 5 if that zero is sharp. The strongest peak of energy loss can lie far higher. Over 8 eV ε₁ often grazes zero, so the plasmon can be many eV wide, and another zero could have counted. Its energy hasn't been tested against measurement."], "structure": {"cell": {"a": 6.523, "b": 3.905, "c": 7.554}, "sites": [["Nb", "4c", 0.0271, 0.25, 0.1641], ["Pt", "4c", 0.1543, 0.25, 0.5657], ["Ge", "4c", 0.268, 0.25, 0.8735]], "relaxed_in": "r²SCAN", "starting_structure": "a calculated one from the Materials Project"}, "values": {"unscreened_plasma_energy_of_free_electrons_eV": 2.73, "least_unscreened_plasma_energy_over_polarisations_eV": 2.62, "polarisation_of_plasmon_and_onset": "none, as they are those of the mean ε", "lowest_plasmon_eV": 21.34, "interband_onset_eV": null, "reflectance_percent": {"450 nm": 49, "550 nm": 52, "633 nm": 51, "650 nm": 51}, "permittivity_at_633_nm": {"ε1": 8.8, "ε2": 22}, "interband_ε2": {"0.5 eV": 52, "0.75 eV": 28, "1 eV": 25, "1.25 eV": 26, "1.5 eV": 28, "2 eV": 22, "3 eV": 16, "5 eV": 11}, "colour_CIELAB": {"L*": 77, "a*": 0, "b*": 2, "C*": 2}, "sunlight_absorbed_by_an_opaque_piece_percent": 47, "daylight_through_a_10_nm_film_percent": 20, "width_of_hyperbolic_range_eV": 0.0, "absorption_of_a_small_sphere_in_water_um2_per_um3": {"400 to 700 nm": 12, "700 to 1350 nm": 4.3}, "mean_interband_ε2_from_800_to_2500_nm": 29}, "ground_state": {"method": "r²SCAN", "program": "dft", "energy_above_hull_meV_per_atom": 0, "magnetic_order": "none"}, "notes_on_the_results": {"notes": ["The free electrons' plasma energy is 2.73 eV (2.8 along a, 2.6 along b and 2.8 along c). The mean ε₁ first rises through zero at 0.72 eV, but with an ε₂ of 31 that is too damped to count as a plasmon. The lowest zero that is sharp, or has little loss, is the plasmon at 21.34 eV.", "The mean ε₂ of the transitions between bands is already over 1 at 0.3 eV, the lowest energy that is looked at, so no onset is given. A clear window, in which it stays under 1 just above the plasmon, is looked for only where the plasmon lies under 5 eV.", "At 633 nm, depending on the polarisation, it reflects 51% along a, 47% along b and 54% along c, a contrast of 7 points.", "The absorption of a small sphere of it in water has no strong, clear peak between 0.5 and 5 eV, but rises to 43 μm² per μm³ by 5 eV. The sphere's plasmon needs ε₁ near −3.5 and a small ε₂.", "From 3.01 eV to 3.49 eV, ε₁ is negative for one polarisation and positive for another, and that is the widest of several such stretches. But to count as hyperbolic it has to be larger in size than ε₂ in both, and no such range is 0.05 eV wide. Within that stretch it comes nearest at 3.16 eV, where ε is 4.2 + 15i along a, 3.7 + 14i along b and −0.61 + 17i along c."]}, "run_times": {"this_property": ["r²SCAN single point with independent-particle optics (12 atoms, 320 k-points, 98 empty bands): 47 min on 4 vCPUs (AMD EPYC)."]}}